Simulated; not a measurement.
{"formula": "FePdPt4P", "space_group": "P4/mmm", "property": "magnetic ground state among collinear orders", "method": {"name": "r²SCAN", "program": "dft", "known_error": "On metals of V to Ni other than oxides and halides in our tests, it told rightly whether a magnet has a net moment or is an antiferromagnet in 82 of 96, made strong magnets' net moments 14% too large on average, and gave moments to 13 of 22 that have no magnetic order. Its competing phases and elements may have used any of our builds. Put on one zero, their energies agreed within 0.13 meV per atom in nine of ten, but about one magnetic run in fifty ended in another state."}, "notes": ["The moments are spins alone, and a site's is that within a sphere whose radius is about 0.4 of its atom's shortest bond.", "The values with spin–orbit coupling rest on a further run, with no atom moved and the spins started along c. All the others leave it out.", "r²SCAN puts the magnetic metals Cr, Fe and Co too low in energy beside many of their compounds, so one that has been made can seem unstable, most of all where that element is among its competing phases.", "Plain r²SCAN's moments in the antiferromagnetic metals that we tested were about right where the measured ones are large, but 1 to 2 μB too high where those are about 2 μB or less. Plain r²SCAN also gives moments, small or large, to many metals that have no magnetic order."], "caution": "Some of these results are doubtful; see the notes after them.", "values": {"magnetic_order": "antiferromagnetic", "kind_of_order_is_decided_in_this_method": true, "net_moment_μB_per_formula_unit": 0.0, "site_moments_μB": {"Fe": [3.7, -3.7], "Pt": [0.11, -0.11, 0.0]}, "with_spin_orbit": {"sizes_of_spin_moments_μB": {"Fe": 3.68}}, "without_it_on_the_same_k_points": {"sizes_of_spin_moments_μB": {"Fe": 3.7}}, "list_of_orders": [{"order": "the ground state's order (spins opposed in half of the Fe–Fe pairs at 3.90 Å and all at 6.84 Å)", "energy_meV_per_magnetic_atom": -27}, {"order": "spins opposed in none of the Fe–Fe pairs at 3.90 Å and all at 6.84 Å", "energy_meV_per_magnetic_atom": -24}, {"order": "spins opposed in all of the Fe–Fe pairs at 3.90 Å and none at 6.84 Å", "energy_meV_per_magnetic_atom": -18.1}, {"order": "spins opposed in half of the Fe–Fe pairs at 3.90 Å and none at 6.84 Å", "energy_meV_per_magnetic_atom": -16.9}, {"order": "parallel spins", "energy_meV_per_magnetic_atom": 0}]}, "structure": {"cell": {"a": 3.913, "c": 6.796}, "sites": [["Fe", "1a", 0, 0, 0], ["Pd", "1c", 0.5, 0.5, 0], ["Pt", "4i", 0, 0.5, 0.2868], ["P", "1d", 0.5, 0.5, 0.5]], "relaxed_in": "r²SCAN", "starting_structure": "a calculated one from the Open Quantum Materials Database"}, "ground_state": {"method": "r²SCAN", "program": "dft", "energy_above_hull_meV_per_atom": 8}, "notes_on_the_results": {"notes": ["By their coarse meshes of k-points, the list's energies can be several meV off.", "Spins are opposed in half of the Fe–Fe pairs at 3.91 Å and in all at 5.53 Å. The spins form alternating (101) layers, 3.4 Å apart.", "This is the lowest state found from seven collinear starts. The list's distances and energies, per Fe, are from rougher runs with fewer k-points, on the structure relaxed from parallel spins. With the two compared states relaxed and with the full k-points, this state lies 24 meV per Fe below parallel spins. The list leaves out further states, from −7.4 up."]}}